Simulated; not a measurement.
{"formula": "Li2Co(CO3)(SO4)", "space_group": "P2_1/m", "property": "magnetic ground state among collinear orders", "method": {"name": "r²SCAN+U (U = 2.3 eV on Co)", "program": "dft", "known_error": "On oxides and halides with a U in our tests, it told rightly whether a magnet has a net moment or is an antiferromagnet in 158 of 184, missed measured ordered moments by 0.3 μB on average, and gave an order to 10 of 11 that really have none. Its competing phases and elements may have used any of our builds. Put on one zero, their energies agreed within 0.13 meV per atom in nine of ten, but about one magnetic run in fifty ended in another state."}, "notes": ["The moments are spins alone, and a site's is that within a sphere whose radius is about 0.4 of its atom's shortest bond.", "A label such as O2 counts that element's sites, in the structure's order.", "In our tests on oxides, the gap in r²SCAN with a U missed measured ones by 0.5 eV on average, and was about as often too wide as too narrow."], "caution": "Some of these results are doubtful; see the notes after them.", "values": {"magnetic_order": "antiferromagnetic", "kind_of_order_is_decided_in_this_method": true, "net_moment_μB_per_formula_unit": 0.0, "site_moments_μB": {"Co": [2.61, -2.61], "O2": [0.03, -0.03], "O5": [0.03, -0.03]}, "list_of_orders": [{"order": "the ground state's order (spins opposed in half of the Co–Co pairs at 4.69 Å, 3/4 at 4.88 Å and half at 7.14 Å)", "energy_meV_per_magnetic_atom": -4.4}, {"order": "spins opposed in half of the Co–Co pairs at 4.69 Å, 1/4 at 4.88 Å and half at 7.14 Å", "energy_meV_per_magnetic_atom": -4.1}, {"order": "spins opposed in all of the Co–Co pairs at 4.69 Å, half at 4.88 Å and all at 7.14 Å", "energy_meV_per_magnetic_atom": -1.2}, {"order": "spins opposed in all of the Co–Co pairs at 4.69 Å, half at 4.88 Å and none at 7.14 Å", "energy_meV_per_magnetic_atom": -1.2}, {"order": "parallel spins", "energy_meV_per_magnetic_atom": 0}]}, "structure": {"cell": {"a": 4.877, "b": 6.347, "c": 8.879, "beta": 96.83}, "sites": [["Li", "4f", 0.2107, 0.015, 0.3215], ["Co", "2e", 0.7633, 0.25, 0.148], ["C", "2e", 0.7219, 0.25, 0.4286], ["S", "2e", 0.2454, 0.25, 0.9077], ["O", "2e", 0.1425, 0.25, 0.0565], ["O", "2e", 0.5125, 0.25, 0.3218], ["O", "2e", 0.5518, 0.25, 0.9321], ["O", "2e", 0.6882, 0.25, 0.5676], ["O", "2e", 0.9635, 0.25, 0.3821], ["O", "4f", 0.1463, 0.0641, 0.8164]], "relaxed_in": "r²SCAN+U (U = 2.3 eV on Co)", "starting_structure": "a calculated one from the Materials Project"}, "ground_state": {"method": "r²SCAN+U", "program": "dft", "energy_above_hull_meV_per_atom": 76}, "notes_on_the_results": {"notes": ["By their coarse meshes of k-points, the list's energies can be several meV off.", "Spins are opposed in half of the Co–Co pairs at 4.69 Å and in 3/4 at 4.88 Å. The spins form alternating (110) layers, 3.9 Å apart.", "This is the lowest state found from 11 collinear starts. The list's distances and energies, per Co, are from rougher runs with fewer k-points, on the structure relaxed from parallel spins. With the full k-points, and relaxed only where that promised a gain, this state lies 4.3 meV per Co below parallel spins. Relaxing this order promised next to no gain, so its structure is the one to which the parallel start relaxed. The list leaves out further states, from −0.4 up.", "The electrons with a U may settle in several states, and this is the lowest that a search found in this cell."]}}